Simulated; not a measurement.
{"formula": "BaYbCdP2", "space_group": "Cmc2_1", "property": "electric field gradients and quadrupole couplings", "method": {"name": "r²SCAN+rVV10", "program": "dft", "known_error": "In our tests on 74 crystals, 83 quadrupole couplings of various elements lay typically 10% from the measured ones, and within 25% four times in five, though small ones can be far off."}, "notes": ["The gradients are for atoms at rest. Vzz is the tensor's principal value of largest size. A coupling is the size of eQVzz/h, for the isotope's tabulated quadrupole moment Q (Stone, IAEA, INDC(NDS)-0833, 2021). A site's number counts its element's sites in the structure's order.", "Spin–orbit coupling is left out, which can move the gradients at and beside Yb. In our tests it moved some heavy elements' by next to nothing, and Bi's in Bi₂Se₃ by over half.", "The remaining notes are on the crystal's structure and ground state.", "r²SCAN binds trivalent Yb too weakly, by about 0.6 eV for each Yb atom beyond its usual error, and divalent YbCl₂ by 0.4, in our tests against measurement."], "caution": "Some of these results are doubtful; see the notes after them.", "structure": {"cell": {"a": 4.27, "b": 17.498, "c": 6.848}, "sites": [["Ba", "4a", 0, 0.1972, 0], ["Yb", "4a", 0, 0.0275, 0.3056], ["Cd", "4a", 0, 0.4033, 0.1368], ["P", "4a", 0, 0.1652, 0.5171], ["P", "4a", 0, 0.4482, 0.5151]], "relaxed_in": "r²SCAN+rVV10", "starting_structure": "a calculated one from the Open Quantum Materials Database"}, "values": {"sites": {"Ba": {"Vzz_1e21_V_per_m2": -5.17, "asymmetry": 0.55, "Vzz_axis": "at 43° to its shortest bond (to P)", "isotope": "137Ba", "quadrupole_coupling_size_MHz": 29.5, "highest_NQR_line_MHz": 15.5}, "Yb": {"Vzz_1e21_V_per_m2": null}, "Cd": {"Vzz_1e21_V_per_m2": 7.15, "asymmetry": 0.65}, "P1": {"Vzz_1e21_V_per_m2": -5.29, "asymmetry": 0.21}, "P2": {"Vzz_1e21_V_per_m2": 5.18, "asymmetry": 0.39}}}, "ground_state": {"method": "r²SCAN+rVV10", "program": "dft", "energy_above_hull_meV_per_atom": 0, "magnetic_order": "none"}, "notes_on_the_results": {"notes": ["In 10²¹ V/m², Vzz comes out as +7.49 (asymmetry 0.36) at Yb. That isn't given as a value, since the f shell may be partly filled, and this calculation can't be relied on for which of its orbitals are filled.", "At Cd, P1 and P2, a coarser mesh of k-points may change the gradient by up to a quarter, or by 0.04 × 10²¹ V/m² where it is small.", "The remaining notes are on the crystal's structure and ground state.", "r²SCAN puts ytterbium's filled 4f states too high, which often closes a gap. In that functional the crystal's electrons nearly fill whole bands, so the real one may well be a semiconductor.", "Spin–orbit coupling takes the ground state's density of states at the Fermi level from 0.20 to 2.28 per eV per atom. So large a change may come from a sharp peak, and is then unreliable."]}, "run_times": {"this_property": ["r²SCAN+rVV10 single point with electric field gradients, 2 runs (10 atoms): 47 s (750 k-points) and 1.7 min (1,600 k-points) on 16 vCPUs (Intel Xeon)."]}}